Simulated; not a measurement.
{"formula": "Sb2TeSe2", "space_group": "R3m", "property": "point defect", "of": {"defect": "Te on Se's site", "site": ["Se", "3a", 0, 0, 0.8258]}, "method": {"name": "DD-RSH-CAM supercell at one k-point, with the atoms held where r²SCAN+rVV10 left them after a search in PBEsol, and corrected for its size", "program": "VASP 6.6.1, with our DFT code for the band gap and the permittivities, and pydefect 0.10.1 for the correction", "known_error": "This sort of defect wasn't checked systematically, but donors' levels deeper than 0.1 eV were 0.4 eV from measured ones on average, and anion vacancies' 0.2 eV."}, "notes": ["Charges from +2 to −2 were calculated, in a supercell of 50 atoms whose images lie 10.9 Å apart. There, at one mean-value k-point, away from Γ, VASP relaxed 14 defect structures with PBEsol, and then, with r²SCAN+rVV10, the best at each charge that the defect held. A relaxation stops, often at its first step in the second functional, once it is predicted to gain under 4 meV more in the first or 8 meV in the second, and that gain is counted. One that runs out of steps may have up to 50 meV left. The size correction (after Kumagai and Oba) uses a static permittivity of 21 to 189 by axis. Of two sites it is on the one that is lowest at a charge of 0, by 0.25 eV in PBEsol. Its other charges were started only there, and on another site its levels may differ.", "An electron that might trap itself beside it wasn't sought. Only the nearest neighbours are listed, so longer bonds may be left out.", "The remaining notes are on the crystal's structure and ground state.", "The ground state's two gaps alone don't show whether spin–orbit coupling has inverted the bands.", "Without spin–orbit coupling, a narrow gap in r²SCAN+rVV10 of a compound of Sb, Te, Hg or Tl can be too wide as well as too narrow.", "With spin–orbit coupling a gap in r²SCAN+rVV10 is usually too narrow, unless the bands are inverted, so it needn't be nearer the real one than the gap without."], "caution": "The crystal's structure or ground state is in some doubt; see the notes after the results.", "structure": {"cell": {"a": 4.116, "c": 29.679}, "sites": [["Sb", "3a", 0, 0, 0], ["Sb", "3a", 0, 0, 0.2097], ["Te", "3a", 0, 0, 0.3928], ["Se", "3a", 0, 0, 0.6041], ["Se", "3a", 0, 0, 0.8258]], "relaxed_in": "r²SCAN+rVV10", "starting_structure": "a calculated one from the Materials Project"}, "values": {"host_band_gap_eV": 0.61, "stable_charges": [0], "transition_levels": []}, "ground_state": {"method": "r²SCAN+rVV10", "program": "our DFT code", "energy_above_hull_meV_per_atom": 9, "magnetic_order": "none"}, "notes_on_the_results": {"notes": ["VASP then ran DD-RSH-CAM on one of the defect's structures and on the perfect cell, with the atoms held. Those are the states that were stable in r²SCAN or might become so, and the hybrid hasn't tested any other charge. The valence-band top is the perfect cell's highest level, moved by r²SCAN's step from its k-point to the true top, and the gap of 0.6 eV is DD-RSH-CAM's by our DFT code. These values leave out spin–orbit coupling, which narrows the ground state's gap by 0.33 eV. DD-RSH-CAM's share of exact exchange falls from 100% at short range to 4% at long range, which is the inverse of the crystal's electronic permittivity, and is half way between at 0.4 Å.", "The defect is neutral at every Fermi level, with no level found in the gap. No positive state was found to be stable in the gap. No negative state was found to be stable in the gap.", "Counting from the valence-band top, the study from r²SCAN+rVV10's energies, in HSE06's gap of 0.6 eV, has no level in the gap.", "At a charge of 0, it has 3 Sb at 2.97 to 3.01 Å and 2 Te at 3.56 to 3.62 Å, where Se had 3 Sb at 2.81 Å and 1 Te at 3.79 Å, and lies 0.3 Å off the site.", "The remaining notes are on the crystal's structure and ground state.", "Learned potentials relaxed some other structures of this formula and put them higher, and DFT didn't calculate them, so one may still be lower."]}, "run_times": {"this_property": ["Our DFT code, r²SCAN DFPT permittivity and Born charges with their ground state (5 atoms, 338 k-points, 3,267-point k-mesh for the density and further k-points of its own for the field's response): 53 s on 16 vCPUs (AMD EPYC).", "Our DFT code, RPA@r²SCAN dielectric matrix at one q-point with its ground state (5 atoms, 4 k-points, 1,303 empty bands, 150 eV screening cutoff): 13 s on 16 vCPUs (AMD EPYC).", "Our DFT code, DD-RSH-CAM single point (5 atoms, 121 k-points): 40 s on 16 vCPUs (AMD EPYC).", "Our DFT code, DD-RSH-CAM's screened stand-in single point with band energies (5 atoms, 121 k-points, bands at 7 k-points): 2.1 min on 16 vCPUs (AMD EPYC).", "Our DFT code, r²SCAN single point, 2 runs (5 atoms): 7 s (100 k-points) and 10 s (338 k-points) on 4 vCPUs (AMD EPYC).", "Our DFT code, r²SCAN single point with band energies, 4 runs (5 atoms): from 7 s (144 k-points, bands at 4 k-points) to 17 s (200 k-points, bands at 104 k-points) on 4 vCPUs (AMD EPYC), summing to 45 s.", "Our DFT code, HSE06 single point with band energies (5 atoms, 121 k-points, bands at 8 k-points): 1.9 min on 16 vCPUs (AMD EPYC).", "Our DFT code, r²SCAN DFPT Γ-point phonons, permittivity and Born charges with their ground state (5 atoms, 338 k-points, 3,267-point k-mesh for the density and further k-points of its own for the field's response): 74 s on 16 vCPUs (AMD EPYC).", "pydefect, finite-size charge corrections, 12 runs: 2 to 5 s each on 4 vCPUs, summing to 39 s.", "Its runs, timed or not, include those on the perfect crystal, and the semilocal search for the defect's structures."]}}